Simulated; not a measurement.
{"material": "amorphous SiO₂/largely crystalline HfO₂ with an oxide layer of 75% V and 25% W", "family": "dipole layers between amorphous silica and largely crystalline hafnia", "design": {"dopant": "W", "codopant": "V", "share": 75}, "added_cations_1e14_per_cm2": {"V": 5.44, "W": 1.81}, "method": "Learned potentials made this structure. NEP89 quenched the two films, and PET-MAD relaxed them, and then, with every mass set to 25 u, melted the middle of the stack at 5000 K, held it at 3200 K for 4.5 ps, cooled it to 1400 K in 9 ps and then to 100 K, and relaxed it. r²SCAN at 500 eV (PAW, Γ point, dipole correction) then relaxed it for up to 12 steps, towards 0.12 eV/Å. Atoms tagged 0 stayed where the potentials put them, and those tagged 2 moved as one body. The undoped stacks' and crystalline oxides' values were calculated beforehand in the DFT code, with the same PAW files. A threshold shift is the vacuum step of a blank, which is the same stack with a layer of HfO₂, less this stack's.", "check_against_measurements": "This method missed its check: for six elements, differences between mean shifts were 0.32 V off, where 0.25 was allowed and predicting no change gives 0.44. That supports a large change's direction, and not its size. The other quantities are unchecked. No measured shift was compared for V. No measured shift was compared for W.", "limits": "There is no silicon channel, gate metal or fixed charge, and the layer was put at the interface by hand. The potentials have no explicit long-range electrostatics. PET-MAD's energies favour large dipoles more than r²SCAN's do, so it probably exaggerates differences between layers. The slab's free faces can set its gap. The melt's height is fixed by an assumed volume for each oxide, which the added thickness mostly repeats.", "note": "This is one small glass. Its step scatters from glass to glass by 0.6 to 1.2 V, depending on the layer, so only the mean of many is a prediction. A state's shares are as the DFT code divides it among the atoms, and another division would give other shares.", "zero_of_the_shifts": "The blank only adds HfO₂ to HfO₂, which should shift nothing, yet its vacuum step lies 0.26 ± 0.05 V from that of the stack with no layer, for an unknown cause. So the zero of these shifts is unsure by about that much, and those from the blank were mostly more negative than the measured ones. This layer's mean shift is negative from the blank and positive from the stack with no layer, so the calculation doesn't show which way it moves a threshold.", "threshold_shift_of_all_cells_V": {"mean": -0.19, "standard_error": 0.072, "cells": 119, "mean_from_the_stack_with_no_layer": 0.081}, "r2SCAN": {"vacuum_step_hafnia_less_silica_eV": 0.353, "slab_gap_eV": 1.933, "highest_filled_state_shares": {"Si": 0.0, "O": 0.95, "Hf": 0.04, "V": 0.0, "W": 0.0}, "lowest_empty_state_shares": {"Si": 0.0, "O": 0.23, "Hf": 0.02, "V": 0.73, "W": 0.02}, "threshold_shift_V": -1.746, "largest_force_left_eV_per_angstrom": 0.481, "dopants": {"V": {"effective_coordination_number": 3.83, "oxygen_bond_angstrom": 1.723, "share_of_its_oxygens_on_Si": 0.05, "share_of_its_oxygens_on_Hf": 0.68}, "W": {"effective_coordination_number": 4.21, "oxygen_bond_angstrom": 1.819, "share_of_its_oxygens_on_Si": 0.0, "share_of_its_oxygens_on_Hf": 0.44}}, "Si_O_Si_bridges": 47, "oxygens_on_one_Si": 2, "O_O_bonds": 0}, "structure_from_the_learned_potentials": {"cell_angstrom": [10.5, 10.5, 30.0], "elements": "Si O O O O O O O O O Si Si O Si O O O O O Si O O Si Si Si O O Si O O O O O Si Si Si Si O O O Si O Si O O Si O Si O O O O O O O Si Si O O Si O Si Si O O Si O O O O O Si Hf Hf O Hf Hf O O O Hf O Hf O O O O O O O O O O O Hf Hf O O O O O O O O O O O Hf O O O Hf O Hf Hf O Hf O O Hf O Hf Hf O O Hf O O Hf O O Hf Hf O Hf O O O Hf O Hf O O Hf O O O V O V O V O V O W O O O O O O O W O O O O V O O V O", "tags": "01001000000011111010000110011010001111010101011010101011001001100001111011121212221222222221112211222112122112121211121212221112211121211112122111111111111111111111111111111", "positions_angstrom": [[1.001, 0.464, 6.142], [0.87, 9.444, 9.898], [0.733, 9.462, 5.516], [10.414, 1.648, 5.801], [2.758, 9.297, 11.879], [9.079, 9.995, 8.479], [3.467, 5.588, 7.354], [7.79, 6.24, 5.154], [2.524, 7.428, 5.529], [0.857, 7.606, 7.467], [3.625, 1.691, 6.606], [9.263, 5.832, 5.737], [9.11, 2.16, 12.077], [4.255, 9.733, 11.553], [9.698, 9.249, 16.588], [7.779, 4.405, 12.779], [7.962, 6.526, 14.232], [1.061, 4.887, 7.704], [0.509, 0.186, 12.132], [0.24, 6.236, 8.097], [2.949, 3.075, 7.092], [9.174, 3.035, 7.834], [0.988, 7.881, 5.865], [8.21, 5.97, 12.769], [2.345, 3.866, 11.108], [4.939, 6.402, 5.206], [7.831, 2.153, 5.776], [0.042, 1.618, 11.491], [0.132, 6.342, 9.707], [4.55, 7.909, 7.286], [4.965, 1.958, 9.929], [6.599, 3.22, 7.834], [0.977, 0.293, 7.748], [2.572, 4.368, 7.967], [7.813, 3.089, 11.929], [0.031, 10.495, 9.014], [0.483, 6.348, 11.327], [7.427, 9.047, 10.336], [10.41, 6.859, 5.144], [5.346, 8.587, 11.929], [3.802, 6.824, 6.321], [7.914, 3.664, 10.308], [9.294, 2.764, 6.21], [7.291, 6.774, 11.691], [5.089, 1.95, 5.938], [6.432, 7.884, 10.936], [2.74, 4.041, 9.527], [7.906, 3.385, 8.811], [1.198, 2.75, 11.363], [3.947, 0.714, 7.839], [5.607, 7.076, 17.445], [9.305, 6.053, 7.361], [10.193, 1.3, 9.912], [6.349, 5.993, 7.316], [1.746, 5.322, 11.561], [4.844, 2.15, 11.551], [7.565, 9.588, 8.81], [6.233, 4.165, 5.379], [0.708, 7.853, 11.878], [6.339, 5.727, 5.709], [6.504, 0.295, 8.584], [4.969, 0.592, 9.059], [1.199, 9.34, 11.49], [2.498, 0.951, 5.694], [7.126, 8.416, 7.791], [6.422, 2.822, 6.247], [9.533, 4.225, 5.484], [9.711, 5.858, 12.165], [5.728, 7.176, 9.625], [3.735, 3.32, 11.812], [4.427, 9.868, 9.937], [5.906, 7.376, 8.021], [2.082, 2.129, 21.023], [8.849, 3.344, 20.587], [6.044, 4.64, 17.444], [8.691, 7.021, 24.427], [5.96, 5.305, 19.505], [1.687, 8.275, 22.843], [3.468, 9.202, 21.175], [1.69, 0.301, 23.037], [3.44, 9.688, 23.326], [5.19, 8.276, 22.844], [6.897, 6.042, 15.85], [10.443, 5.871, 24.85], [3.44, 3.064, 24.798], [8.69, 5.549, 23.041], [10.44, 8.311, 24.799], [5.188, 3.025, 22.841], [6.936, 3.063, 24.797], [6.939, 8.314, 24.802], [3.441, 0.624, 24.851], [8.798, 8.752, 19.437], [1.651, 6.966, 20.238], [2.48, 2.388, 16.158], [3.44, 4.436, 23.326], [10.44, 9.686, 23.329], [2.709, 4.884, 17.847], [3.861, 1.453, 21.12], [10.441, 3.063, 24.795], [6.939, 0.624, 24.856], [1.69, 3.026, 22.841], [5.148, 2.23, 16.658], [10.231, 1.773, 20.667], [3.441, 5.874, 24.853], [6.804, 7.105, 19.916], [8.689, 8.276, 22.844], [5.192, 0.3, 23.037], [8.654, 10.357, 20.563], [4.477, 6.371, 20.25], [5.189, 5.55, 23.038], [4.647, 9.429, 16.355], [6.94, 9.686, 23.331], [1.692, 9.615, 15.568], [1.692, 7.021, 24.425], [5.618, 2.28, 20.777], [0.165, 5.663, 18.297], [5.213, 8.18, 20.765], [8.689, 0.299, 23.042], [8.155, 6.938, 17.088], [5.191, 1.771, 24.425], [1.261, 8.981, 18.356], [8.69, 1.772, 24.426], [5.189, 7.021, 24.427], [6.938, 5.875, 24.851], [6.755, 4.17, 21.108], [3.536, 2.958, 17.81], [4.868, 3.463, 19.343], [10.441, 0.624, 24.852], [1.691, 1.773, 24.424], [0.026, 4.437, 21.091], [10.41, 9.597, 21.289], [0.351, 1.348, 18.696], [6.938, 4.437, 23.326], [5.237, 9.15, 18.938], [10.441, 4.437, 23.325], [0.69, 2.402, 14.053], [6.835, 9.597, 21.222], [6.366, 2.423, 12.045], [7.373, 8.209, 18.318], [1.693, 5.551, 23.034], [1.608, 8.908, 20.469], [3.436, 8.315, 24.796], [8.689, 3.025, 22.842], [1.634, 5.118, 19.872], [1.676, 0.424, 19.878], [5.158, 7.017, 14.999], [8.147, 4.878, 19.182], [1.77, 5.561, 16.371], [0.584, 6.884, 15.85], [9.305, 4.708, 17.887], [9.07, 0.545, 18.622], [6.501, 3.26, 16.432], [3.593, 0.815, 18.127], [5.094, 0.098, 17.976], [2.772, 7.354, 16.76], [0.906, 8.544, 16.631], [5.97, 1.1, 18.978], [2.903, 4.131, 21.109], [2.67, 5.182, 15.143], [9.728, 3.156, 18.583], [0.502, 4.196, 16.207], [7.59, 1.724, 20.77], [6.323, 4.025, 14.986], [8.574, 0.361, 16.452], [7.768, 2.021, 16.678], [7.09, 9.938, 17.111], [8.435, 0.287, 14.757], [8.363, 4.525, 16.446], [4.451, 7.766, 16.346], [4.471, 0.71, 12.202], [1.86, 2.849, 19.079], [0.867, 2.559, 15.627], [10.417, 1.331, 16.576]]}, "structure_after_r2SCAN": {"cell_angstrom": [10.5, 10.5, 30.0], "elements": "Si O O O O O O O O O Si Si O Si O O O O O Si O O Si Si Si O O Si O O O O O Si Si Si Si O O O Si O Si O O Si O Si O O O O O O O Si Si O O Si O Si Si O O Si O O O O O Si Hf Hf O Hf Hf O O O Hf O Hf O O O O O O O O O O O Hf Hf O O O O O O O O O O O Hf O O O Hf O Hf Hf O Hf O O Hf O Hf Hf O O Hf O O Hf O O Hf Hf O Hf O O O Hf O Hf O O Hf O O O V O V O V O V O W O O O O O O O W O O O O V O O V O", "tags": "01001000000011111010000110011010001111010101011010101011001001100001111011121212221222222221112211222112122112121211121212221112211121211112122111111111111111111111111111111", "positions_angstrom": [[1.001, 0.464, 6.142], [0.874, 9.377, 9.864], [0.733, 9.462, 5.516], [10.414, 1.648, 5.801], [2.768, 9.198, 11.812], [9.079, 9.995, 8.479], [3.467, 5.588, 7.354], [7.79, 6.24, 5.154], [2.524, 7.428, 5.529], [0.857, 7.606, 7.467], [3.625, 1.691, 6.606], [9.263, 5.832, 5.737], [9.012, 2.091, 11.997], [4.252, 9.69, 11.536], [9.373, 8.982, 16.261], [7.75, 4.372, 12.766], [7.95, 6.504, 14.165], [1.061, 4.887, 7.704], [0.504, 0.042, 12.149], [0.24, 6.236, 8.097], [2.949, 3.075, 7.092], [9.174, 3.035, 7.834], [0.988, 7.881, 5.865], [8.215, 5.924, 12.708], [2.346, 3.832, 11.086], [4.939, 6.402, 5.206], [7.831, 2.153, 5.776], [0.076, 1.586, 11.715], [0.13, 6.324, 9.699], [4.55, 7.909, 7.286], [4.938, 1.932, 9.932], [6.599, 3.22, 7.834], [0.977, 0.293, 7.748], [2.572, 4.368, 7.967], [7.77, 3.054, 11.904], [0.04, 10.5, 9.057], [0.49, 6.29, 11.311], [7.427, 9.031, 10.326], [10.41, 6.859, 5.144], [5.361, 8.567, 11.92], [3.802, 6.824, 6.321], [7.864, 3.682, 10.301], [9.294, 2.764, 6.21], [7.312, 6.735, 11.628], [5.089, 1.95, 5.938], [6.44, 7.868, 10.923], [2.78, 4.052, 9.516], [7.906, 3.385, 8.811], [1.212, 2.718, 11.261], [3.947, 0.714, 7.839], [5.439, 6.842, 16.894], [9.305, 6.053, 7.361], [10.22, 1.221, 10.044], [6.349, 5.993, 7.316], [1.755, 5.287, 11.539], [4.813, 2.114, 11.553], [7.565, 9.588, 8.81], [6.233, 4.165, 5.379], [0.704, 7.78, 11.874], [6.339, 5.727, 5.709], [6.504, 0.295, 8.584], [4.966, 0.576, 9.057], [1.195, 9.258, 11.457], [2.498, 0.951, 5.694], [7.126, 8.416, 7.791], [6.422, 2.822, 6.247], [9.533, 4.225, 5.484], [9.709, 5.771, 12.116], [5.717, 7.172, 9.616], [3.723, 3.292, 11.807], [4.445, 9.841, 9.924], [5.906, 7.376, 8.021], [1.521, 1.725, 20.671], [8.303, 2.994, 20.298], [5.772, 4.343, 17.219], [8.171, 6.59, 24.104], [5.484, 4.906, 19.264], [1.167, 7.844, 22.519], [2.923, 8.805, 20.822], [1.17, -0.13, 22.714], [2.92, 9.256, 23.003], [4.67, 7.844, 22.521], [6.716, 5.76, 15.528], [9.923, 5.44, 24.527], [2.92, 2.633, 24.474], [8.17, 5.118, 22.717], [9.92, 7.88, 24.476], [4.668, 2.594, 22.518], [6.416, 2.632, 24.473], [6.419, 7.882, 24.479], [2.921, 0.193, 24.528], [8.451, 8.411, 19.156], [1.074, 6.592, 19.965], [1.927, 1.923, 15.836], [2.92, 4.005, 23.003], [9.92, 9.255, 23.005], [2.376, 4.483, 17.326], [3.306, 1.03, 20.707], [9.921, 2.632, 24.472], [6.419, 0.193, 24.532], [1.17, 2.595, 22.518], [4.562, 2.205, 16.181], [9.69, 1.414, 20.33], [2.921, 5.442, 24.53], [6.286, 6.754, 19.589], [8.169, 7.844, 22.521], [4.672, -0.131, 22.713], [8.188, 10.034, 20.255], [3.974, 5.991, 19.921], [4.669, 5.119, 22.714], [4.365, 9.203, 15.888], [6.42, 9.255, 23.007], [1.42, 9.265, 15.246], [1.172, 6.59, 24.101], [5.073, 1.858, 20.44], [-0.222, 5.141, 17.974], [4.68, 7.814, 20.433], [8.169, -0.132, 22.718], [7.937, 6.399, 17.051], [4.671, 1.34, 24.101], [1.028, 8.369, 17.951], [8.17, 1.34, 24.103], [4.67, 6.59, 24.103], [6.418, 5.443, 24.527], [6.208, 3.745, 20.813], [3.033, 2.522, 17.51], [4.38, 3.074, 18.988], [9.921, 0.193, 24.528], [1.171, 1.342, 24.101], [-0.464, 4.03, 20.795], [9.943, 9.274, 20.982], [-0.246, 1.144, 18.299], [6.419, 4.006, 23.003], [4.671, 8.726, 18.568], [9.921, 4.006, 23.002], [0.376, 2.05, 13.511], [6.334, 9.222, 20.856], [6.323, 2.398, 12.044], [7.049, 7.816, 18.067], [1.173, 5.12, 22.711], [1.079, 8.554, 20.068], [2.916, 7.883, 24.473], [8.169, 2.594, 22.519], [1.114, 4.738, 19.655], [1.064, 0.066, 19.37], [5.021, 6.765, 14.478], [7.696, 4.65, 19.068], [1.666, 5.236, 15.858], [0.334, 6.523, 15.51], [8.753, 4.528, 17.655], [8.548, 0.206, 18.252], [6.022, 3.037, 16.086], [3.087, 0.406, 17.678], [4.577, -0.361, 17.592], [2.661, 6.922, 16.154], [0.524, 8.208, 16.243], [5.463, 0.716, 18.506], [2.403, 3.706, 20.798], [2.505, 4.77, 14.612], [9.059, 2.86, 18.305], [0.264, 3.884, 15.604], [7.047, 1.349, 20.393], [5.965, 3.94, 14.686], [8.085, 0.047, 16.122], [7.16, 1.656, 16.248], [6.75, 9.467, 16.797], [7.948, -0.159, 14.434], [8.07, 4.158, 16.099], [4.265, 7.5, 15.785], [4.429, 0.669, 12.192], [1.32, 2.567, 18.748], [0.434, 2.254, 15.166], [9.853, 1.167, 16.171]]}, "run_times": ["melt and quench of 2 cells with the learned potential PET-MAD, 64 runs (173 atoms): 3,516 to 6,441 s each on 4 vCPUs (AMD EPYC).", "r²SCAN relaxation, 128 runs (173 atoms): 107 to 1,546 s each on 16 vCPUs (AMD EPYC, Intel Xeon).", "HSE06 single point, 4 runs (173 atoms): 647 to 3,188 s each on 16 vCPUs (AMD EPYC, Intel Xeon)."]}